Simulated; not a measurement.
{"formula": "Y3PdSn3Ge2", "space_group": "P-62m", "property": "electric field gradients and quadrupole couplings", "method": {"name": "r²SCAN", "program": "our DFT code", "known_error": "In our tests on 74 crystals, 83 quadrupole couplings of various elements lay typically 10% from the measured ones, and within 25% four times in five, though small ones can be far off."}, "notes": ["The gradients are for atoms at rest. Vzz is the tensor's principal value of largest size. A coupling is the size of eQVzz/h, for the isotope's tabulated quadrupole moment Q (Stone, IAEA, INDC(NDS)-0833, 2021).", "Spin–orbit coupling is left out, which can move the gradients at and beside Sn. In our tests it moved some heavy elements' by next to nothing, and Bi's in Bi₂Se₃ by over half.", "The gradient at Pd is what is left of large parts that cancel. In our repeats of gradients over 0.3 × 10²¹ V/m² that passed our other checks, our DFT code's and VASP's sizes differed by over a quarter at 3 of 36 sites of Pd and 12 of 55 of Pt."], "caution": "Some of these results are doubtful; see the notes after them.", "values": {"sites": {"Y": {"Vzz_1e21_V_per_m2": -1.86, "asymmetry": 0.63}, "Pd": {"Vzz_1e21_V_per_m2": -4.07, "asymmetry": 0.0, "isotope": "105Pd", "quadrupole_coupling_size_MHz": 65.0, "highest_NQR_line_MHz": 19.5}, "Sn": {"Vzz_1e21_V_per_m2": -12.7, "asymmetry": 0.36}, "Ge": {"Vzz_1e21_V_per_m2": -12.1, "asymmetry": 0.0, "Vzz_axis": "along c", "isotope": "73Ge", "quadrupole_coupling_size_MHz": 57.2, "highest_NQR_line_MHz": 9.54}}}, "structure": {"cell": {"a": 7.527, "c": 4.215}, "sites": [["Y", "3f", 0.4026, 0, 0], ["Pd", "1a", 0, 0, 0], ["Sn", "3g", 0.7525, 0, 0.5], ["Ge", "2d", "1/3", "2/3", 0.5]], "relaxed_in": "r²SCAN", "starting_structure": "a calculated one from the Alexandria database"}, "ground_state": {"method": "r²SCAN", "program": "our DFT code", "energy_above_hull_meV_per_atom": 92, "magnetic_order": "none"}, "notes_on_the_results": {"notes": ["By Löwdin's projections, Ge's p orbital along the axis of Vzz holds 1.19 electrons, and the two across it 0.92 each on average. These counts move charge from anions to cations, so they compare only between sites with like neighbours, and to about 0.03 electron. In our tests such counts followed large changes of a gradient, but not always those of about 10%.", "At Y, Pd and Sn, a coarser mesh of k-points may change the gradient by up to a quarter, or by 0.04 × 10²¹ V/m² where it is small."]}, "run_times": {"this_property": ["Our DFT code, r²SCAN single point with electric field gradients (9 atoms, 2,299 k-points): 18 s on 16 vCPUs (AMD EPYC).", "Our DFT code, r²SCAN single point with electric field gradients (9 atoms, 1,215 k-points): 35 s on 4 vCPUs (AMD EPYC).", "Our DFT code, r²SCAN single point (9 atoms, 588 k-points): 49 s on 4 vCPUs (AMD EPYC).", "Together these used 10 vCPU-minutes."]}}